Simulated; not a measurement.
{"material": "A free film of α (corundum, R-3c) Al2O3 with (01-12) faces, 8 layers of cations thick, at its crystal's own lattice, with 2 × (H2O taken up) on each face of the cell", "series": ["A free film of α (corundum, R-3c) Al2O3 with (01-12) faces, 8 layers of cations thick, at its crystal's own lattice, with both faces ended alike. What changes is the ending.", "A free film of α (corundum, R-3c) Al2O3 with (01-12) faces, 8 layers of cations thick, at its crystal's own lattice, with n × (H2O taken up) on each face of the cell. What changes is the number n."], "method": "Plane-wave PAW DFT in VASP 6.6.1, with static nuclei and a 600 eV cutoff, on a neutral periodic film of Al16O28H8 with 14 Å of vacuum and a dipole correction. It was cut from the crystal's r²SCAN+rVV10 structure (indexed on a cell of 4.750, 4.750 and 12.963 Å at 90.0°, 90.0° and 120.0°), with a face of 4.750 × 5.118 Å at 90.0°. Energies are on a 3×3 k-mesh. Levels are on a 4×4 one with Γ, which can miss a band's edge, and so are HSE06's energies, as differences from r²SCAN+rVV10's. One-shot HSE06 is HSE06's energy and levels on r²SCAN+rVV10's orbitals, without self-consistency. There is no vibrational energy, substrate or electrode. The learned potential PET-MAD, with an electrostatic term of ours, relaxed 740 arrangements of a face on 2 cuts of the crystal, with the inside held, and then 64 whole films. With its steps, r²SCAN+rVV10 relaxed 3 structures, and this is the lowest that keeps the phase. The others ended +0.08 and +0.13 eV from it. No larger cell was searched, and no other phase unless the film fell into it. Every atom was free, with no symmetry. The other functionals' values are single points on that structure and on its crystal's. By our own marks, a film keeps its phase if at most a twentieth of its middle layers' bonds break, as few are new, and as vectors they lie within 0.35 Å of the crystal's on average. A bond that moves by over 1.2 Å counts as broken.", "known_errors": ["r²SCAN+rVV10's adsorption energies of water, with no vibrations, against 10 heats measured on oxides' powders: 39% off on average (our mark is 25%), and 10 are too large in size; the changes between them are 59% off (mark 50%), and 26 of 33 go the right way. This missed our marks.", "r²SCAN+rVV10's adsorption energies of water and ammonia, with no vibrations, against 6 from thermal desorption off single faces of TiO2 and MgO: 24% off on average (our mark is 25%), and 5 are too large in size; the changes between them are 40% off (mark 50%), and 6 of 6 go the right way. This met our marks.", "r²SCAN+rVV10's surface energies with water, against 7 measured on powders: 62% off on average (our mark is 25%), and 0 are too large in size; the changes between them are 92% off (mark 50%), and 13 of 17 go the right way. This missed our marks.", "The crystals' ionisation energies in HSE06, one-shot or self-consistent, against 9 from photoemission on oxides and GaN: 7% off on average (our mark is 10%), and 3 are too large in size; the changes between them are 71% off (mark 50%), and 24 of 27 go the right way. This missed our marks.", "A search with twice the effort, from another seed, found a lower form, by over 0.02 J/m², in 3 of 34 films with an ending or moved ions that keep their phase. The largest gain was 0.09 J/m², or 8% of their mean surface energy.", "The records give the forms so found, but a film with no such start may have missed as much.", "With hydrogen on the faces, the levels depend on which of several nearly tied arrangements is lowest. In 33 of our first 94 watered films with several forms, those within 0.1 eV of each other differed by over 0.5 eV in the vacuum's step, and by up to 1.9 eV, or 30% of an ionisation energy.", "In PBEsol, Quantum ESPRESSO's energies for each area differ from VASP's by 1.1% on average, in 82 of our bare films.", "On average over the 27 of our bare Al2O3 films that had both, one-shot HSE06 differs from self-consistent HSE06 by 0.2% in the energy for each area, +0.06 eV (+0.8%) in the ionisation energy and -0.01 eV (-0.2%) in the gap."], "thickness_at_the_crystal's_density_nm": 1.39, "r²SCAN+rVV10_phase": "Of the 64 bonds that its middle has as cut, it has broken 0, and it has made 0 new. As vectors they lie 0.02 Å from the crystal's. The coordination there is 5.8. So it keeps its phase.", "energies": {"about": "The film's energy over that of its crystal and the gases, for the area of its two faces, so it's their mean. The cell takes up 4 H2O, as free molecules at 0 K.", "surface_energy_J_per_m2": {"r²SCAN+rVV10": -0.265, "r²SCAN": -0.3, "PBEsol": -0.441, "LDA": -0.793, "one-shot HSE06": -0.171}, "the_compound's_usual_phase": "α (corundum, R-3c)", "the_film's_energy_over_that_phase's_crystal_and_the_gases_meV_per_cation": {"r²SCAN+rVV10": -50.3, "r²SCAN": -56.8, "PBEsol": -83.6, "LDA": -150.4, "one-shot HSE06": -32.4}, "coverage": "8.23 × (H2O taken up) per nm²", "energy_of_the_change_from_the_bare_film_eV": {"for": "each (H2O taken up)", "r²SCAN+rVV10": -1.861, "r²SCAN": -1.709, "PBEsol": -1.726, "LDA": -2.144, "one-shot HSE06": -1.496, "methods_agree_on_the_sign": "yes"}}, "r²SCAN+rVV10_stress": {"about": "The film's stress beyond its crystal's, as the mean of its two faces. It's positive where a face would shrink, and x is along the cell's first axis.", "surface_stress_N_per_m": {"xx": 1.39, "yy": -0.38, "xy": -0.61}}, "levels_eV": {"the_top's_vacuum_over_the_bottom's": {"r²SCAN+rVV10": -0.01, "r²SCAN": -0.01, "PBEsol": -0.01, "LDA": -0.01}, "about_the_edges": "Against the vacuum beside each face. The film's own edges are its last filled and first empty levels, wherever in the film they lie. The crystal's edges are those of the bulk, placed by the mean potential at the middle layers' cations, so they leave out surface states and confinement.", "the_film's_own_edges": {"r²SCAN+rVV10": {"top": {"ionisation_energy": 6.75, "electron_affinity": 0.68}, "bottom": {"ionisation_energy": 6.76, "electron_affinity": 0.69}, "gap": 6.07}, "one-shot HSE06": {"top": {"ionisation_energy": 7.57, "electron_affinity": 0.7}, "bottom": {"ionisation_energy": 7.57, "electron_affinity": 0.71}, "gap": 6.87}}, "the_crystal's_edges": {"r²SCAN+rVV10": {"top": {"ionisation_energy": 6.77, "electron_affinity": -0.42}, "bottom": {"ionisation_energy": 6.78, "electron_affinity": -0.41}, "gap": 7.19}, "one-shot HSE06": {"top": {"ionisation_energy": 7.58, "electron_affinity": -0.55}, "bottom": {"ionisation_energy": 7.59, "electron_affinity": -0.55}, "gap": 8.14}}, "change_in_the_crystal's_ionisation_energy_from_the_bare_film_as_the_faces'_mean": {"r²SCAN+rVV10": -0.51, "one-shot HSE06": -0.51, "methods_agree_on_the_sign": "yes"}}, "r²SCAN+rVV10_structure": {"about": "Coordinations are Hoppe's effective ones, with their weighted bond lengths. An anion's charge is Bader's, with its hydrogens'. A face's anions are those down to 1.2 Å under its outer layer of cations.", "space_group_within_0.05_A": "P-1", "its_cut_leaves_two_like_faces": true, "the_crystal": {"coordination": 5.8, "bond_A": 1.899, "bader_charge_e": 2.52, "anions": ["6 O on 4 cations at 1.91 Å, -1.68 e"]}, "layers_of_cations_from_the_top": {"coordination": [5.8, 5.8, 5.8, 5.8, 5.8, 5.8, 5.8, 5.8], "bond_A": [1.901, 1.901, 1.899, 1.899, 1.899, 1.898, 1.901, 1.901], "bader_charge_e": [2.52, 2.52, 2.52, 2.52, 2.52, 2.52, 2.52, 2.52]}, "spacings_between_them_A": [1.469, 2.047, 1.419, 2.056, 1.419, 2.047, 1.468], "their_changes_from_the_crystal's_percent": [3.8, -0.5, 0.3, -0.1, 0.3, -0.5, 3.8], "each_face's_anions_and_any_foreign_ones_inside": {"top": ["1 O on 3 cations at 1.88 Å, -1.63 e", "2 O on 4 cations at 1.92 Å, -1.68 e", "1 OH on 1 cation at 1.83 Å, -0.79 e", "1 OH on 3 cations at 1.96 Å, -0.88 e", "1 OH2 on 1 cation at 1.91 Å, -0.08 e"], "bottom": ["1 O on 3 cations at 1.88 Å, -1.63 e", "2 O on 4 cations at 1.92 Å, -1.68 e", "1 OH on 1 cation at 1.83 Å, -0.78 e", "1 OH on 3 cations at 1.96 Å, -0.88 e", "1 OH2 on 1 cation at 1.91 Å, -0.08 e"]}, "cell_A": [[4.75, 0.0, 0.0], [0.0, 5.118, 0.0], [0.0, 0.0, 30.5]], "fractional_positions": {"H": "0.6789 0.3607 0.7711; 0.7619 0.9416 0.7569; 0.6086 0.7014 0.7368; 0.0382 0.1958 0.7280; 0.9617 0.9778 0.2719; 0.3914 0.4722 0.2632; 0.2381 0.2319 0.2431; 0.3211 0.8129 0.2289", "O": "0.6781 0.2245 0.7495; 0.8019 0.7523 0.7484; 0.1612 0.1088 0.7065; 0.3478 0.6087 0.7055; 0.6968 0.9857 0.6714; 0.8131 0.4811 0.6713; 0.1544 0.8544 0.6362; 0.3486 0.3494 0.6358; 0.6542 0.6842 0.5922; 0.8468 0.1840 0.5914; 0.1940 0.5523 0.5570; 0.3065 0.0520 0.5569; 0.6531 0.4208 0.5221; 0.8470 0.9199 0.5220; 0.1531 0.2539 0.4779; 0.3469 0.7531 0.4779; 0.6936 0.1218 0.4431; 0.8061 0.6215 0.4430; 0.1532 0.9897 0.4086; 0.3459 0.4895 0.4078; 0.6515 0.8242 0.3641; 0.8456 0.3193 0.3638; 0.1869 0.6925 0.3287; 0.3032 0.1880 0.3286; 0.6522 0.5649 0.2945; 0.8388 0.0648 0.2935; 0.1981 0.4212 0.2516; 0.3219 0.9491 0.2505", "Al": "0.5091 0.2771 0.6963; 0.0099 0.7607 0.6947; 0.5008 0.7013 0.6483; 0.0008 0.2002 0.6464; 0.4996 0.3346 0.5803; 0.0006 0.8338 0.5802; 0.5003 0.7699 0.5338; 0.0000 0.2701 0.5336; 0.0001 0.9037 0.4663; 0.4997 0.4039 0.4662; 0.9995 0.3400 0.4198; 0.5005 0.8392 0.4197; 0.9993 0.9734 0.3536; 0.4992 0.4723 0.3517; 0.9901 0.4129 0.3053; 0.4909 0.8965 0.3037"}}, "run_times": ["a crystal's r²SCAN+rVV10 relaxation in VASP, with steps from PET-MAD (10 atoms): 409 s on 8 vCPUs (AMD EPYC).", "a search of the faces with the learned potential PET-MAD, 7 runs (40 to 52 atoms): 87 to 307 s each on 16 vCPUs (AMD EPYC, Intel Xeon).", "a film's r²SCAN+rVV10 relaxation in VASP, with steps from PET-MAD, 4 runs (40 to 52 atoms): 369 to 506 s each on 16 vCPUs (AMD EPYC, Intel Xeon).", "relaxations with the learned potential PET-MAD, 4 runs (40 to 52 atoms): 17 to 33 s each on 8 vCPUs (AMD EPYC, Intel Xeon).", "a film's single points in VASP, in r²SCAN+rVV10, r²SCAN, PBEsol and the LDA, with Bader's charges by critic2, 2 runs (40 to 52 atoms): 396 to 560 s each on 16 vCPUs (AMD EPYC).", "a film's one-shot HSE06 single point in VASP, after one in r²SCAN+rVV10, 2 runs (40 to 52 atoms): 684 to 819 s each on 16 vCPUs (AMD EPYC).", "a crystal's single points in VASP, in r²SCAN+rVV10, r²SCAN, PBEsol and the LDA, with Bader's charges by critic2, 2 runs (10 atoms): 185 to 245 s each on 8 vCPUs (AMD EPYC, Intel Xeon).", "a crystal's one-shot HSE06 single point in VASP, after one in r²SCAN+rVV10 (10 atoms): 186 s on 16 vCPUs (AMD EPYC).", "a crystal's one-shot HSE06 single point in VASP, after one in r²SCAN+rVV10 (10 atoms): 212 s on 8 vCPUs (AMD EPYC).", "a molecule's r²SCAN+rVV10 relaxation in VASP, and its single points in the other functionals (3 atoms): 457 s on 16 vCPUs (AMD EPYC)."]}